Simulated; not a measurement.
{"formula": "SrMnIn4", "space_group": "Cmcm", "property": "electric field gradients and quadrupole couplings", "method": {"name": "r²SCAN", "program": "dft", "known_error": "In our tests on 74 crystals, none a known magnet or with a U, 83 quadrupole couplings lay typically 10% from the measured ones, but small ones can be far off, and in four salts with nearly degenerate d orbitals Fe's Mössbauer splittings were mostly 1.6 to 3 times too large."}, "notes": ["The gradients are for atoms at rest. Vzz is the tensor's principal value of largest size. A coupling is the size of eQVzz/h, for the isotope's tabulated quadrupole moment Q (Stone, IAEA, INDC(NDS)-0833, 2021). A site's number counts its element's sites in the structure's order.", "Spin–orbit coupling is left out, which can move the gradients at and beside In. In our tests it moved some heavy elements' by next to nothing, and Bi's in Bi₂Se₃ by over half.", "The gradients are those of the magnetic state, whose order, uneven filling of the orbitals or slight distortion can give a site a gradient or an asymmetry that the structure's symmetry forbids. Where it makes a site's atoms differ, the largest is given. An NQR line leaves out the hyperfine field of that order, which would split it.", "The remaining notes are on the crystal's structure and ground state.", "r²SCAN can give a metal moments that are too large, or that the real one lacks, and can choose the wrong order."], "caution": "Some of these results are doubtful; see the notes after them.", "values": {"sites": {"Sr": {"Vzz_1e21_V_per_m2": 1.54, "asymmetry": 0.58, "isotope": "87Sr", "quadrupole_coupling_size_MHz": 11.3, "highest_NQR_line_MHz": 1.84}, "Mn": {"Vzz_1e21_V_per_m2": -1.4, "asymmetry": 0.7, "isotope": "55Mn", "quadrupole_coupling_size_MHz": 11.2, "highest_NQR_line_MHz": 3.11}, "In1": {"Vzz_1e21_V_per_m2": 4.8, "asymmetry": 0.49, "Vzz_axis": "at 68° to its shortest bond (to In)", "isotope": "115In", "quadrupole_coupling_size_MHz": 89.5, "highest_NQR_line_MHz": 14.6}, "In2": {"Vzz_1e21_V_per_m2": -12.0, "asymmetry": 0.22, "Vzz_axis": "along b (towards a neighbouring Mn)", "isotope": "115In", "quadrupole_coupling_size_MHz": 224, "highest_NQR_line_MHz": 37.2}, "In3": {"Vzz_1e21_V_per_m2": 9.48, "asymmetry": 0.74, "Vzz_axis": "at 46° to its shortest bond (to Mn)", "isotope": "115In", "quadrupole_coupling_size_MHz": 177, "highest_NQR_line_MHz": 28.2}}}, "structure": {"cell": {"a": 4.698, "b": 17.595, "c": 7.435}, "sites": [["Sr", "4c", 0, 0.3783, 0.25], ["Mn", "4c", 0, 0.7249, 0.25], ["In", "4a", 0, 0, 0], ["In", "4c", 0, 0.5688, 0.25], ["In", "8f", 0, 0.1814, 0.0515]], "relaxed_in": "r²SCAN", "starting_structure": "a calculated one from the Alexandria database"}, "ground_state": {"method": "r²SCAN", "program": "dft", "energy_above_hull_meV_per_atom": 46, "magnetic_order": "ferromagnetic"}, "notes_on_the_results": {"notes": ["By Löwdin's projections, In1's p orbital along the axis of Vzz holds 0.56 electrons, and the two across it 0.65 each on average; In2's p orbital along the axis of Vzz holds 0.78 electrons, and the two across it 0.60 each on average; In3's p orbital along the axis of Vzz holds 0.67 electrons, and the two across it 0.81 each on average. These counts move charge from anions to cations, so they compare only between sites with like neighbours, and to about 0.03 electron. In our tests an imbalance of under 0.2 electron followed the gradient poorly.", "At Sr and Mn, a coarser mesh of k-points may change the gradient by up to a quarter, or by 0.04 × 10²¹ V/m² where it is small."]}, "run_times": {"this_property": ["r²SCAN single point with electric field gradients, 2 runs (12 atoms, spin-polarised): 94 s (360 k-points) and 1.7 min (756 k-points) on 16 vCPUs (Intel Xeon).", "r²SCAN single point (12 atoms, 400 k-points, spin-polarised): 87 s on 16 vCPUs (Intel Xeon).", "Together these used 75 vCPU-minutes."]}}